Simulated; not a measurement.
{"formula": "Rb2PbSi2O7", "space_group": "C2/c", "property": "electric field gradients and quadrupole couplings", "method": {"name": "r²SCAN", "program": "dft", "known_error": "In our tests on 74 crystals, 83 quadrupole couplings of various elements lay typically 10% from the measured ones, and within 25% four times in five, though small ones can be far off."}, "notes": ["The gradients are for atoms at rest. Vzz is the tensor's principal value of largest size. A coupling is the size of eQVzz/h, for the isotope's tabulated quadrupole moment Q (Stone, IAEA, INDC(NDS)-0833, 2021). A site's number counts its element's sites in the structure's order.", "Spin–orbit coupling is left out, which can move the gradients at and beside Pb. In our tests it moved some heavy elements' by next to nothing, and Bi's in Bi₂Se₃ by over half.", "We haven't compared a gradient at Pb with measurement, so the known error doesn't cover it.", "The remaining notes are on the crystal's structure and ground state.", "The gap in r²SCAN is typically 20 to 30% too narrow, by our tests."], "structure": {"cell": {"a": 9.806, "b": 5.598, "c": 13.123, "beta": 105.83}, "sites": [["Rb", "8f", 0.153, 0.2104, 0.6788], ["Pb", "4c", 0.25, 0.25, 0], ["Si", "8f", 0.0331, 0.2764, 0.3748], ["O", "4e", 0, 0.1851, 0.25], ["O", "8f", 0.1131, 0.4663, 0.8782], ["O", "8f", 0.1254, 0.0703, 0.4462], ["O", "8f", 0.1243, 0.3129, 0.1083]], "relaxed_in": "r²SCAN", "starting_structure": "a guess, made by putting other elements into another crystal's structure, and relaxing or resizing it with learned potentials"}, "values": {"sites": {"Rb": {"Vzz_1e21_V_per_m2": -2.55, "asymmetry": 0.73, "Vzz_axis": "at 43° to its shortest bond (to O)", "isotope": "87Rb", "quadrupole_coupling_size_MHz": 8.24, "highest_NQR_line_MHz": 4.47}, "Pb": {"Vzz_1e21_V_per_m2": 11.4, "asymmetry": 0.18}, "Si": {"Vzz_1e21_V_per_m2": 2.51, "asymmetry": 0.4}, "O1": {"Vzz_1e21_V_per_m2": 8.27, "asymmetry": 0.21, "isotope": "17O", "quadrupole_coupling_size_MHz": 5.12, "highest_NQR_line_MHz": 1.52}, "O2": {"Vzz_1e21_V_per_m2": 9.05, "asymmetry": 0.51, "isotope": "17O", "quadrupole_coupling_size_MHz": 5.6, "highest_NQR_line_MHz": 1.61}, "O3": {"Vzz_1e21_V_per_m2": 10.2, "asymmetry": 0.11, "isotope": "17O", "quadrupole_coupling_size_MHz": 6.31, "highest_NQR_line_MHz": 1.89}, "O4": {"Vzz_1e21_V_per_m2": 9.47, "asymmetry": 0.36, "isotope": "17O", "quadrupole_coupling_size_MHz": 5.86, "highest_NQR_line_MHz": 1.72}}}, "ground_state": {"method": "r²SCAN", "program": "dft", "energy_above_hull_meV_per_atom": 9, "magnetic_order": "none"}, "run_times": {"this_property": ["r²SCAN single point with electric field gradients (24 atoms, 120 k-points): 10 s on 16 vCPUs (AMD EPYC)."]}}